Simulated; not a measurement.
{"property": "capture of carriers at a defect's level", "host": "rutile TiO₂", "formula": "TiO2", "space_group": "P4_2/mnm", "defect": "Mo on a site of Ti", "symbol": "Mo_Ti", "level": "(0/-1)", "series": ["Capture at the levels of Mo_Ti in rutile TiO₂", "Capture at the (0/-1) level of Mo_Ti in rutile TiO₂, alone and with a neighbouring defect", "Capture at the (0/-1) level of defects on a site of Ti in rutile TiO₂", "Capture at the (0/-1) level of Mo on a cation's site, in several hosts"], "method": "Every value is calculated by DFT, and not measured, in our plane-wave PAW DFT code. Each is under its method's name: the screened hybrid HSE06; DD-r²SCAN, which is r²SCAN with a share of 1/ε∞ = 0.143 of unscreened exact exchange; the middle-range hybrid HISS; or plain r²SCAN, whose gap is too narrow. The cell has 144 sites, on r²SCAN's lattice, with one mean-value k-point and smooth cutoffs centred on 510 eV (HSE06 and HISS) and 540 eV (DD-r²SCAN and r²SCAN). Each charge's start came from a search of many sites, shapes and spins in r²SCAN and HSE06. HSE06 relaxed those starts. To find two states that a downhill path joins, one charge's structure is then given the other charge and relaxed. Each method relaxed both states at those spins, and followed each along the line through the minima, with closed shells kept unpolarised. Lower electronic states were searched for at both minima's structures, and not at the other points. The points take a looser SCF tolerance than the default, which moved a test's energy by under 0.2 meV. Where the carrier leaves its orbital on the defect, the difference of the two curves is extended as a straight line. Levels have Kumagai and Oba's correction (Phys. Rev. B 89, 195205), and count from that method's own band edges. The ions beyond the cell are added, as a second vibration that a point charge displaces, to the relaxation energies, Huang–Rhys factors, light, barriers and cross-sections. Cross-sections follow Alkauskas, Yan and Van de Walle (Phys. Rev. B 90, 075202), on each method's anharmonic curves. All take HSE06's electron–phonon coupling with the bands within 26 meV of the edge, uncorrected for the cell's charge, and a point charge's Sommerfeld factor at HSE06's harmonic mean mass. That analysis is by our own code. There is no spin–orbit coupling, dispersion term, vibrational entropy or narrowing of the gap by vibrations.", "lab_check": {"result": "This kind missed most of the marks that were set before it was compared with measurements. Only its levels passed. The figures are HSE06's, mostly for Si, Ge and GaN, and no gate oxide or silicon nitride was checked.", "levels": "Passed in HSE06 and DD-r²SCAN, and missed in the other two. 55 of 57 were found, and missed by 0.13 eV on average (10% of the gap), and by up to 0.67. DD-r²SCAN's missed by 0.13, HISS's by 0.18 and r²SCAN's by 0.28. Differences within a host missed by 0.14 eV, which is 90% of their mean size, though those over 0.2 eV had the right sign in 93% of pairs. The only three in oxides (Ga₂O₃ and ZnO) were all about 0.4 eV too shallow (34 to 71% of their depth). HSE06's gaps of GaN and AlN are 8% too narrow, and the other hybrids' 5 to 16% too wide. Oxides' gaps may be further off.", "relaxation_energies": "Missed. 20 were too large by 0.17 eV on average (53% of the measured mean), as an offset and not a factor, and the other hybrids' were larger still. In GaN about 0.07 eV of that comes from how the measured ones are defined. Changes within a host were good to 28%, and those over 0.1 eV had the right sign in 96% of pairs. Ten phonon energies were 37% too low, largely as they leave out the ions beyond the cell.", "light": "Missed. All 16 energies were too low, by 0.45 eV on average (17%; DD-r²SCAN's missed by 12% and HISS's by 11%) and by up to 1.3 in ZnO, though changes over 0.2 eV within a host all had the right sign. Ten widths in GaN were within 11% on average, but their order was unreliable.", "cross_sections": "Missed badly. 30 of 44 got a value. The 16 that release under three times their relaxation energy were off by a median factor of 10, and by up to 10⁵. The other 14 were off by a median factor of about 6,000, and by up to 10¹⁰ or more, nearly all too low, as were all 7 at attractive centres.", "barriers": "Missed. The cross-sections' own had a value for only 11, which missed by 0.02 eV on average, or as much as their size. Of the 16 classical barriers on the curves, 8 were under 0.1 eV, and the rest were 0.12 to 2.3 eV. So a high barrier or a small cross-section here doesn't show that the real capture is slow."}, "known_error": "A random sample, of 69 levels of 25 defects, was repeated in HSE06 in a cell about twice as large, at one k-point. In gaps over 2 eV the levels moved by 0.3% of the gap on average, the relaxation energies by 1.5% of their mean and the barriers by 5% of theirs. In narrower gaps those were 1.3%, 7% and 27%, the last mostly in a few cases. Cross-sections typically moved under twofold, but at worst by over 10⁵ (in Ge). By the later, fuller set of those repeats, about one in nine distances between the minima, and one in seven Huang–Rhys factors, moved by 10% or more. Searching 26 crossings in all coordinates changed their barriers by about 20% of their mean, and lowered 5 by over 0.1 eV. In a small cell, VASP's HSE06 repeated 172 sums of the two relaxation energies to 0.3% of their mean in the wider gaps, and to 0.5% in the narrower. In one more it ended in another electronic state, and was 55% higher. A barrier that rests on an extended curve is rough. Searching 47 defects again, with three times the random moves, found a state that was over 0.1 eV lower at 5 of their 154 stable charges (3%), all in oxides.", "definitions": "Q is the mass-weighted distance along the straight line from the higher charge's minimum (x = 0) to the lower's (x = 1). A charge's relaxation energy is its energy at the other's structure above its own minimum. Its phonon energy is from the cell's curvature along Q about that minimum, and its Huang–Rhys factor counts the phonons in its relaxation. A barrier on the curves is the least classical energy at which the two states meet, with the carrier at its band's edge. Tunnelling or a crossing off the line can make a real activation energy far lower, and a repulsive centre's field adds to it. Marcus's is (released − λ)²/4λ, for the mean relaxation energy λ, where the two are within twofold. A capture is inverted if it releases more than the final charge's relaxation energy. Light's energies are vertical ones, between the level and that band's edge. They're given where they lie in the gap and both charges keep the carrier on the defect, and don't show that it glows. A width is at half height, for a Gaussian. It takes one vibration along the line for all those in the cell, and so is narrower than they would give wherever soft and stiff ones both take part. A cross-section is for direct capture by many phonons alone, into one final structure, and is the coefficient over √(3kT/m), with the density-of-states mass. It leaves out capture through excited or hydrogen-like states, other vibrations, Auger capture and light, so a real one can be far larger. The carrier is taken to be in its band, though many oxides trap holes by themselves. A host's atom between the sites, with an empty site beside it, has sometimes just swung aside by about 1 Å, with its bonds whole. A small v is a vacancy.", "notes_with_values_in_HSE06_unless_they_name_another_method": ["This host has a very soft polar vibration, so its values depend more than most on the cell and the lattice.", "In this host HSE06 traps a hole with no defect, about 0.23 eV from its band's edge, and an electron about 0.21 eV from its own. So a defect binds one only by as much as its level is deeper than that.", "Some of these results are doubtful; see the notes after them."], "band_gap_eV": {"HSE06": 3.42, "DD-r²SCAN": 3.47, "HISS": 4.16, "r²SCAN": 2.22}, "level_above_valence_band_eV": {"HSE06": 2.77, "DD-r²SCAN": 2.74, "HISS": 3.24, "r²SCAN": 2.01}, "distance_between_the_minima_u½Å": {"HSE06": 2.4, "DD-r²SCAN": 1.83, "HISS": 1.2, "r²SCAN": 1.44}, "longest_move_of_an_atom_Å": {"HSE06": 0.11, "DD-r²SCAN": 0.09, "HISS": 0.1, "r²SCAN": 0.06}, "part_of_each_relaxation_energy_from_ions_beyond_the_cell_eV": 0.26, "states": [{"charge": 0, "net_spin_μB": 2, "structure_in_HSE06": "One Mo lies on a 6-fold site of Ti, with 6 O at 1.97 to 2.05 Å.", "relaxation_energy_eV": {"HSE06": 0.75, "DD-r²SCAN": 0.73, "HISS": 0.91, "r²SCAN": 0.52}, "phonon_energy_meV": {"HSE06": 28, "DD-r²SCAN": 35, "HISS": 63, "r²SCAN": 33}, "Huang_Rhys_factor": {"HSE06": 20.0, "DD-r²SCAN": 16.0, "HISS": 13.0, "r²SCAN": 11.0}}, {"charge": -1, "net_spin_μB": 3, "structure_in_HSE06": "One Mo lies on a 6-fold site of Ti, with 6 O at 2.05 to 2.07 Å.", "relaxation_energy_eV": {"HSE06": 0.67, "DD-r²SCAN": 0.64, "HISS": 0.84, "r²SCAN": 0.45}, "phonon_energy_meV": {"HSE06": 26, "DD-r²SCAN": 32, "HISS": 60, "r²SCAN": 30}, "Huang_Rhys_factor": {"HSE06": 19.0, "DD-r²SCAN": 15.0, "HISS": 13.0, "r²SCAN": 9.3}}], "electron_capture": {"reaction": "Mo_Ti(0) + e⁻ → Mo_Ti(-1)", "centre": "neutral", "energy_released_eV": {"HSE06": 0.64, "DD-r²SCAN": 0.73, "HISS": 0.91, "r²SCAN": 0.2}, "barrier_rests_on_an_extended_curve_in": "DD-r²SCAN and HISS", "barrier_on_the_curves_eV": {"HSE06": 0.0, "DD-r²SCAN": 0.0, "HISS": 0.0, "r²SCAN": 0.04}, "Marcus's_barrier_eV": {"HSE06": 0.0, "DD-r²SCAN": 0.0, "HISS": 0.0, "r²SCAN": 0.04}, "emitted_light_eV": {"DD-r²SCAN": 0.09, "HISS": 0.07}, "absorbed_light_that_frees_the_carrier_eV": {"HSE06": 1.4, "DD-r²SCAN": 1.46, "HISS": 1.82, "r²SCAN": 0.73}, "doubts_on_the_cross_section": "The coupling along the line is very weak, as it is where symmetry forbids it, so other vibrations, or a band just past the edge, may carry the capture. The coupling was taken at a minimum beyond the stretch over which the curves follow one orbital, so it may be another orbital's.", "direct_multiphonon_cross_section_at_300_K_cm²": {"HSE06": 2.3e-17, "DD-r²SCAN": 1.3e-17, "HISS": 4.8e-18, "r²SCAN": 2.9e-18}, "its_range_among_the_hybrids_in_decades": 0.7, "in_HSE06": {"coupling_eV_per_u½Å": 0.0013, "coupling_taken_at": "Mo_Ti(-1)", "Sommerfeld_factor_at_300_K": 1.0, "coefficient_at_300_K_cm³_per_s": 2.9e-10, "cross_section_cm²": {"150 K": 3.6e-17, "450 K": 1.7e-17}, "its_activation_energy_near_300_K_eV": -0.02}}, "hole_capture": {"reaction": "Mo_Ti(-1) + h⁺ → Mo_Ti(0)", "centre": "attractive", "energy_released_eV": {"HSE06": 2.77, "DD-r²SCAN": 2.74, "HISS": 3.24, "r²SCAN": 2.01}, "barrier_rests_on_an_extended_curve_in": "HSE06, DD-r²SCAN, HISS and r²SCAN", "Marcus's_barrier_eV": {"HSE06": 1.49, "DD-r²SCAN": 1.55, "HISS": 1.6, "r²SCAN": 1.19}, "emitted_light_eV": {"HSE06": 2.02, "DD-r²SCAN": 2.02, "HISS": 2.33, "r²SCAN": 1.49}, "absorbed_light_that_frees_the_carrier_eV": {"DD-r²SCAN": 3.38, "HISS": 4.09}, "doubts_on_the_cross_section": "In HSE06 the capture releases over three times its relaxation energy, where one vibration gives far too little, and other routes usually take over. An attractive centre often captures much faster through its hydrogen-like states.", "direct_multiphonon_cross_section_at_300_K_cm²": {"HSE06": "under 1e-24", "DD-r²SCAN": "under 1e-24", "HISS": "under 1e-24", "r²SCAN": 2.2e-22}, "in_HSE06": {"coupling_eV_per_u½Å": 0.011, "coupling_taken_at": "Mo_Ti(0)", "Sommerfeld_factor_at_300_K": 1.3}}, "agreement_between_methods": {"the_level_lies": {"in the gap's upper half": "HSE06, DD-r²SCAN, HISS and r²SCAN"}, "the_lower_barrier_on_the_curves_is": {"the electron's": "HSE06, DD-r²SCAN, HISS and r²SCAN"}, "the_electron's_capture_is": {"not inverted": "HSE06 and r²SCAN", "inverted": "DD-r²SCAN and HISS"}, "the_hole's_capture_is": {"inverted": "HSE06, DD-r²SCAN, HISS and r²SCAN"}, "range_of_λ_among_the_hybrids_as_percent_of_its_mean": 25}, "atoms_in_HSE06": {"orbital_that_takes_the_carrier": "By Löwdin's projections at x = 0.5 and one k-point, which can make like atoms differ, it has 61% on Mo1 (mostly d), and 3% on the half of the atoms that is furthest from the defect.", "bonds_and_near_distances_that_change_most_Å_from_0_to_-1": ["Ti1–O9 2.046 → 1.940", "O7–Ti1 1.928 → 2.032", "Ti2–O10 2.027 → 1.928", "Ti2–O8 1.950 → 2.043", "O1–Mo1 1.974 → 2.063", "O2–Mo1 1.978 → 2.065"], "columns": "atom | place at x = 0, in Å from the defect's middle | move to x = 1, in Å | moments at x = 0 and 1, in μB | Bader charges likewise", "nearest_atoms": ["Mo1 | 0.00 0.00 0.00 | 0.00 0.00 0.00 | 1.51 2.19 | 2.43 2.10", "O1 | 0.90 -0.90 1.51 | 0.04 -0.03 0.07 | 0.03 0.05 | -1.22 -1.22", "O2 | -0.90 0.90 -1.51 | -0.04 0.04 -0.07 | 0.03 0.05 | -1.22 -1.22", "O3 | -1.41 -1.41 -0.01 | -0.04 -0.04 0.01 | 0.03 0.04 | -1.22 -1.21", "O4 | 1.41 1.41 0.00 | 0.04 0.04 -0.01 | 0.02 0.04 | -1.22 -1.21", "O5 | 0.93 -0.93 -1.57 | 0.00 0.00 -0.01 | 0.06 0.05 | -1.20 -1.22", "O6 | -0.93 0.93 1.57 | 0.00 0.01 0.01 | 0.06 0.05 | -1.21 -1.22", "O7 | -0.89 0.89 -4.45 | -0.01 0.00 -0.01 | 0.00 0.00 | -1.23 -1.23", "Ti1 | -2.27 2.25 -4.44 | -0.09 0.06 -0.01 | 0.00 0.00 | 2.46 2.45", "O8 | -3.70 -5.49 -1.47 | 0.00 0.00 0.00 | 0.00 0.00 | -1.23 -1.23", "O9 | -3.70 3.71 -4.43 | -0.01 0.00 0.00 | 0.00 0.00 | -1.22 -1.23", "Ti2 | -2.35 -6.89 -1.49 | 0.07 -0.06 0.00 | 0.00 0.00 | 2.46 2.45", "O10 | -0.89 -8.29 -1.47 | 0.00 0.00 0.00 | 0.00 0.00 | -1.23 -1.24"]}, "curves_in_HSE06": {"columns": "x | Q in u½Å | the cell's energy in eV above its own minimum, of Mo_Ti(0) | of Mo_Ti(-1). Brackets mark a point that the curve leaves out, as one charge's electrons are changing their state there or before it, and a dash one that wasn't obtained.", "points": ["-2.02 | -4.83 | 2.392 | –", "-1.52 | -3.64 | 1.417 | –", "-1.03 | -2.46 | 0.618 | –", "-0.52 | -1.24 | 0.150 | (0.756)", "0.00 | 0.00 | 0.000 | 0.416", "0.25 | 0.60 | 0.033 | 0.240", "0.50 | 1.20 | 0.131 | 0.109", "0.75 | 1.80 | 0.289 | 0.028", "1.00 | 2.40 | (0.495) | 0.000", "1.56 | 3.74 | (1.089) | 0.154", "2.09 | 5.01 | – | 0.625", "2.60 | 6.22 | – | 1.429", "3.10 | 7.41 | – | 2.633"]}, "host_crystal": {"primitive_cell_Å": ["0.0000 0.0000 2.9532", "4.5962 0.0000 0.0000", "0.0000 4.5962 0.0000"], "supercell_matrix": [[3, 0, 2], [-3, 2, 0], [-3, 0, 2]], "nearest_image_Å": 12.8, "means_over_directions_in_r²SCAN": {"optical_permittivity": 7.0, "static_permittivity": 562.0, "mean_longitudinal_optical_phonon_meV": 95}, "masses_of_one_band_and_valley_in_HSE06": {"electron": {"density_of_states": 0.89, "harmonic_mean": 0.84}, "hole": {"density_of_states": 2.6, "harmonic_mean": 2.6}}}, "notes_on_the_results": {"notes_with_values_in_HSE06_unless_they_name_another_method": ["This Mo_Ti(0) lies 0.04 eV above the lowest that was found at that charge. The level between the two charges' lowest states is at 2.82 eV from the valence band's edge.", "In HSE06, DD-r²SCAN, HISS and r²SCAN the carrier changes its orbital on the defect between the minima. The curves keep to one orbital, so barriers beyond that change are less sure."]}, "run_times": ["HSE06 relaxation and search for lower electronic states in our DFT code, 3 runs (144 atoms): 46 to 47 s each on one H100.", "HSE06 in our DFT code: both charges' relaxations, the points of both curves, and the searches for lower electronic states (144 atoms): 238 s on one H100.", "HSE06 relaxation of the perfect supercell, and band edges in the primitive cell, in our DFT code (144 atoms): 18 s on one H200.", "HSE06 electron–phonon couplings with the band edges in our DFT code (144 atoms): 184 s on one H100.", "DD-r²SCAN in our DFT code: both charges' relaxations, the points of both curves, and the searches for lower electronic states (144 atoms): 277 s on one H100.", "DD-r²SCAN relaxation of the perfect supercell, and band edges in the primitive cell, in our DFT code (144 atoms): 30 s on one H200.", "HISS in our DFT code: both charges' relaxations, the points of both curves, and the searches for lower electronic states (144 atoms): 358 s on one H100.", "HISS relaxation of the perfect supercell, and band edges in the primitive cell, in our DFT code (144 atoms): 29 s on one H100.", "r²SCAN in our DFT code: both charges' relaxations, the points of both curves, and the searches for lower electronic states (144 atoms): 1,534 s on 32 vCPUs (AMD EPYC 9755).", "r²SCAN relaxation of the perfect supercell, and band edges in the primitive cell, in our DFT code (144 atoms): 14 s on 32 vCPUs (AMD EPYC)."]}